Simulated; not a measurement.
{"formula": "Bi2ZnTiO6", "space_group": "Amm2", "property": "lattice thermal conductivity", "of": {"temperature_K": 300}, "method": {"name": "harmonic phonons by finite displacements in r²SCAN", "program": "Our DFT code for the forces and phonopy 4.13 for the interpolation, with our own scripts for the force constants and sums", "known_error": "In our tests of r²SCAN, 11 of 136 crystals with a measured structure had an imaginary mode, and in 7 crystals whose lowest mode was at 20i to 73i cm⁻¹, VASP's lay within 9 cm⁻¹ of it."}, "notes": ["Wavevectors q are in the reciprocal axes of the conventional cell.", "The vibrations are calculated without spin–orbit coupling, which can shift them with such heavy atoms.", "The remaining notes are on the crystal's structure and ground state.", "With spin–orbit coupling a gap in r²SCAN is usually too narrow, so it needn't be nearer the real one than the gap without."], "structure": {"cell": {"a": 7.435, "b": 5.894, "c": 6.342}, "sites": [["Bi", "4c", 0.2314, 0, 0], ["Zn", "2a", 0, 0, 0.426], ["Ti", "2b", 0.5, 0, 0.4308], ["O", "4c", 0.2588, 0, 0.3328], ["O", "4d", 0, 0.2211, 0.0871], ["O", "4e", 0.5, 0.2475, 0.5985]], "relaxed_in": "r²SCAN", "starting_structure": "a calculated one from the Materials Project"}, "values": {"conductivity_W_per_m_K": null}, "ground_state": {"method": "r²SCAN", "program": "our DFT code", "energy_above_hull_meV_per_atom": 53, "magnetic_order": "none"}, "notes_on_the_results": {"notes": ["No conductivity was calculated, since the Boltzmann equation needs every phonon to be real.", "There are imaginary modes at 4 of the 10 wavevectors that were calculated. The lowest calculated mode is 98i cm⁻¹ at the zone-boundary point q = (0, 0, 1). It has 99% of its kinetic energy on O. O moves furthest. So the crystal would distort at 0 K, unless zero-point motion prevents it. Heat can make such a structure stable, which harmonic phonons can't show.", "The remaining notes are on the crystal's structure and ground state.", "Another structure of this formula, one from the Materials Project in space group Cm, lies 18 meV per atom below the crystal.", "Without spin–orbit coupling, a wide gap in r²SCAN of an oxide of Bi is typically within about 10% of the measured edge of absorption."]}, "run_times": {"this_property": ["Our DFT code, r²SCAN single point, 21 runs (10 atoms, 128 k-points): 17 to 30 s each on 4 vCPUs (Intel Xeon), summing to 8.8 min.", "Our DFT code, r²SCAN single point, 98 runs: from 5 s (20 atoms, 64 k-points) to 62 s (40 atoms, 32 k-points) on 16 vCPUs, summing to 33 min.", "Our DFT code, r²SCAN DFPT permittivity and Born charges with their ground state (10 atoms, 72 k-points, further k-points of its own for the field's response): 9 s on 16 vCPUs (Intel Xeon).", "phonopy, phonon spectrum and thermal properties from given force constants (10 atoms): 2 s on 4 vCPUs (Intel Xeon).", "phonopy, phonon density of states from given force constants (10 atoms): 2 s on 4 vCPUs (Intel Xeon).", "Together these used 9.5 vCPU-hours."]}}